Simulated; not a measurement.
{"formula": "BaAuSb3", "space_group": "P2_1/m", "property": "orbital make-up of the electronic states", "method": {"name": "r²SCAN+rVV10, with Löwdin's projections of the states", "program": "our DFT code", "known_error": "In our tests on 61 crystals, our DFT code and VASP agreed within 0.05 eV on a centre and 1 point on a share nine times in ten, but another choice of orbitals often changes a share by 10 to 60% of itself, and typically moves a centre by 0.1 eV, or by 0.3 for an early metal's d and 0.7 for a metal's p."}, "notes": ["Our DFT code projects the states on free atoms' orbitals, made orthogonal by Löwdin's method, and our own script averages over energy, so counts and shares are approximate.", "A shell's centre is the mean energy of the middle 80% of its filled states, over all its element's atoms, and its marks are the means around their 10% and 90% points. Its count includes its share of the bonds, so a formally empty shell has one too.", "Energies are from the Fermi level, and states are counted down to −12 eV, or −17 for Ba 5p, Sb 5s and Sb 5p. A shell may have gaps between its marks, so its centre is a mean and needn't be a level. Weight in a distant band can pull a mark far out, and the centre too.", "Densities of states are of both spins, and are converged to about 5%, except beside narrow peaks and in dips. Those at the Fermi level are averaged over about 0.1 eV, so beside a steep edge they take in its tail.", "The rest of the states lies in shells that aren't named, such as most elements' outer s, or in no orbital, as between the atoms. Most metals' empty p shells aren't projected on, so their neighbours' counts and shares take in part of that weight.", "The empty d shell of Ba is projected on for the shares, and not for the counts.", "The d shell of Ba is wide enough to take in part of the neighbours' states, so its weight at the Fermi level can be too high.", "These states are calculated without spin–orbit coupling, which would split Au 5d, Ba 5p and Sb 5p."], "structure": {"cell": {"a": 6.339, "b": 7.24, "c": 6.51, "beta": 101.78}, "sites": [["Ba", "2e", 0.2063, 0.25, 0.2186], ["Au", "2e", 0.6634, 0.25, 0.9301], ["Sb", "2e", 0.9156, 0.25, 0.6322], ["Sb", "4f", 0.3046, 0.0091, 0.7499]], "relaxed_in": "r²SCAN+rVV10", "starting_structure": "a calculated one from the Alexandria database"}, "values": {"filled_shells": {"Ba 5p": {"electrons_per_atom": 6.0, "centre_eV": -14.14, "lower_mark_eV": -14.3, "upper_mark_eV": -13.6}, "Au 5d": {"electrons_per_atom": 9.7, "centre_eV": -5.07, "lower_mark_eV": -5.9, "upper_mark_eV": -3.5}, "Sb 5s": {"electrons_per_atom": 1.8, "centre_eV": -9.35, "lower_mark_eV": -11.5, "upper_mark_eV": -3.6}, "Sb 5p": {"electrons_per_atom": 3.6, "centre_eV": -3.12, "lower_mark_eV": -7.1, "upper_mark_eV": -0.8}}, "states_at_the_fermi_level_per_eV_per_atom": 0.36, "mean_states_per_eV_per_atom_in_ranges_from_the_fermi_level": {"−1.5 to 0 eV": 0.45, "−0.3 to 0 eV": 0.33, "0 to 0.3 eV": 0.36, "0 to 1.5 eV": 0.46}, "shares_at_the_fermi_level_percent": {"Sb 5p": 66, "Ba 5d": 13, "Sb 5s": 8, "Au 5d": 6, "the rest": 7}, "states_at_the_fermi_level_per_eV_per_atom_of_its_element": {"Ba 5d": 0.23, "Au 5d": 0.11, "Sb 5s": 0.049, "Sb 5p": 0.39}}, "ground_state": {"method": "r²SCAN+rVV10", "program": "our DFT code", "energy_above_hull_meV_per_atom": 88, "magnetic_order": "none"}, "notes_on_the_results": {"notes": ["Within 1.5 eV of the Fermi level the density of states, per eV and atom and averaged over about 0.1 eV, is highest (0.69) at +1.40 eV. Within 1.5 eV of the Fermi level it is lowest (0.28) at −0.30 eV."]}, "run_times": {"this_property": ["Our DFT code, r²SCAN+rVV10 single point with density of states, 2 runs (10 atoms, 180 k-points, 1,089-point k-mesh for the density of states): 31 to 37 s each on 16 vCPUs (AMD EPYC).", "Of these, the runs added for the analysis of the shells (methods run: r²SCAN+rVV10) used 8.3 vCPU-minutes.", "Of these, the runs added for the analysis of the Fermi level (methods run: r²SCAN+rVV10) used 9.9 vCPU-minutes.", "A calculation may also rest on runs that weren't added for it."]}}